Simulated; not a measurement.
{"formula": "TlNiPuF6", "space_group": "P-31c", "property": "relaxed structure and formation energy", "method": {"name": "r²SCAN+U (U = 2.4 eV on Ni and 1 eV on Pu)", "program": "dft", "known_error": "On 18 oxides and halides of Np and Pu in our tests, each left out of the fit of its elements' energies, it missed measured formation enthalpies by 0.04 eV per atom on average, but, partly against estimated enthalpies, it put some halides 0.05 to 0.27 too low."}, "notes": ["A learned potential took the relaxation's first steps, and DFT finished it. No distortion of lower symmetry was looked for, except any that an order of spins or orbitals brings, so the crystal may be unstable against one.", "The values with spin–orbit coupling rest on a further run, with no atom moved and the spins started along c. All the others leave it out.", "The hull is built from a list of measured and predicted phases of these elements, in the same method. Most of those were relaxed by a learned potential and then loosely by DFT, which in a few left the potential's cell as it was.", "The energies of the metals with a U, and of O₂, F₂ and Cl₂, each have a shift that is fitted to measured formation enthalpies.", "In our tests on fluorides of Cr and Co, the method favoured the metal's higher valence by about 0.2 eV per metal atom, which bears on the energy above the hull.", "The density takes Pu's mass number as 244.", "The formation energy is relative to hcp Tl, Ni's fitted energy, Pu's fitted energy and F₂'s fitted energy.", "Our list of phases has no other structure of this formula, so none was compared.", "The moments on plutonium are the spins alone, without the orbital moment, which opposes the spin and is usually as large or larger. The real moments on plutonium, and their order, may be quite different, or they may vanish. With five 5f electrons plutonium's real moment is about 1 μB at most, and with six it is zero, so a larger spin here doesn't mean a larger real moment.", "Plutonium has no stable isotope, so this crystal is radioactive.", "The formation energy isn't corrected for spin–orbit coupling.", "In our tests on five chlorides and bromides, the gap in r²SCAN with a U was up to 1.5 eV too narrow. We have tested no fluoride, whose gap may be several eV too narrow.", "With spin–orbit coupling a gap in r²SCAN+U is usually too narrow, so it needn't be nearer the real one than the gap without.", "r²SCAN+U can choose the wrong magnetic order, or give one to a crystal that really has none."], "caution": "Some of these results are doubtful; see the notes after them.", "structure": {"cell": {"a": 5.86, "c": 11.301}, "sites": [["Tl", "2b", 0, 0, 0], ["Ni", "2c", "1/3", "2/3", 0.25], ["Pu", "2d", "2/3", "1/3", 0.25], ["F", "12i", 0.0356, 0.3919, 0.1511]], "relaxed_in": "r²SCAN+U (U = 2.4 eV on Ni and 1 eV on Pu)", "before_relaxation": {"source": "a calculated one from the Alexandria database", "space_group": "P-31c", "cell": {"a": 5.915, "c": 11.402}, "sites": [["Tl", "2b", 0, 0, 0], ["Ni", "2c", "1/3", "2/3", 0.25], ["Pu", "2d", "2/3", "1/3", 0.25], ["F", "12i", 0.0319, 0.3924, 0.1513]]}}, "values": {"formation_energy_eV_per_atom": -2.947, "energy_above_hull_meV_per_atom": 141, "band_gap_eV": 2.14, "gap_is_direct": true, "least_direct_gap_eV": 2.14, "density_g_per_cm3": 6.14, "volume_Å3_per_atom": 18.67, "magnetic_order": "antiferromagnetic", "kind_of_order_is_decided_in_this_method": false, "net_moment_μB_per_formula_unit": 0.0, "band_gap_with_spin_orbit_eV": 2.0, "dimensions_of_bonding": 3, "is_polar": false, "nearest_neighbours_Å": {"Ni–F": 2.02, "Pu–F": 2.3, "Tl–F": 2.78}, "neighbours": {"Tl": "6 F at 2.78 Å [TlF₆ octahedron, angles 86 to 94°]", "Ni": "6 F at 2.02 Å [NiF₆ octahedron, angles 83 to 93°]", "Pu": "6 F at 2.30 Å [PuF₆ octahedron, angles 71 to 98°]", "F": "1 Ni at 2.02 Å, 1 Pu at 2.30 Å and 1 Tl at 2.78 Å"}, "shortest_distances_of_other_pairs_Å": {"Ni–Pu": 3.38}, "lowest_mixture_of_other_formulas": [{"formula": "TlNiF3", "space_group": "Pm-3m", "share_of_atoms": 0.556, "formation_energy_eV_per_atom": -2.176, "structure_is_from": "the Materials Project"}, {"formula": "PuF3", "space_group": "P6_3cm", "share_of_atoms": 0.444, "formation_energy_eV_per_atom": -4.229, "structure_is_by_analogy": true}], "energy_above_that_mixture_meV_per_atom": 141}, "notes_on_the_results": {"notes": ["Through its 6 F, Tl shares corners with 6 Ni and 6 Pu. Through its 6 F, Ni shares edges with 3 Pu, and corners with 6 Tl. Through its 6 F, Pu shares edges with 3 Ni, and corners with 6 Tl.", "The magnetic order is undecided, since the lowest states are too close to rank with confidence.", "An order of the f orbitals shifts atoms by up to 0.03 Å, which is averaged out in the structure that is given. Before that averaging, Pu has 6 F (2 at 2.29, 2 at 2.30 and 2 at 2.32 Å).", "Occupations of the d and f shells' natural orbitals, out of 1 for each spin, with U = 2.4 eV on Ni and 1 eV on Pu: Ni, majority 1.00 × 5 and minority 1.00 × 3, 0.10 × 2; Pu, majority 1.00, 0.99 × 4, 0.06, 0.05 and minority 0.05, 0.04, 0.03, 0.02 × 2, 0.01, 0.00. These 5f orbitals are found without spin–orbit coupling, which would mix them, so the real states are combinations of them.", "The electrons with a U may settle in several states, and this is the lowest that a search found in this cell. The orbitals with a U have less symmetry than the starting structure, and the atoms were free to follow.", "The band gap is direct, at L. The valence bands are as high at M, to within 0.01 eV. The conduction bands are as low at a point near k = (0.17, 0.17, 0.33), to within 0.01 eV. Here k is in the reciprocal axes of the conventional cell."]}, "run_times": {"relaxation_and_ground_state": ["The learned potential PET-OMat, first guess at the structure, which DFT may not use (18 atoms): 8 s on 4 vCPUs (Intel Xeon).", "r²SCAN+U single point, 23 runs (spin-polarised): from 23 s (18 atoms, 16 k-points, light settings) to 10 min (18 atoms, 32 k-points) on 4 vCPUs, summing to 40 min.", "r²SCAN+U single point, 12 runs (36 atoms, spin-polarised, light settings): from 9 s to 45 s (both of those: 8 k-points) on 16 vCPUs, summing to 5.2 min.", "r²SCAN+U search for the lowest filling of the orbitals, 3 runs (18 atoms, 12 k-points, spin-polarised, light settings): 79 s to 11 min each on 4 vCPUs, summing to 22 min.", "r²SCAN+U relaxation, 6 runs (18 atoms, spin-polarised): from 70 s (120 k-points, 2 steps) to 12 min (32 k-points, 16 steps) on 16 vCPUs, summing to 32 min.", "r²SCAN+U single point with band energies, 3 runs (18 atoms, spin-polarised): from 31 s (16 k-points, bands at 14 k-points) to 2.9 min (120 k-points, bands at 63 k-points) on 16 vCPUs (Intel Xeon), summing to 5.7 min.", "r²SCAN+U+SOC single point with band energies, 2 runs (18 atoms, 16 k-points): 4.9 min (bands at 14 k-points) and 24 min (with a search for the band edges over many further k-points) on 16 vCPUs (Intel Xeon).", "Together these used 23 vCPU-hours."]}}